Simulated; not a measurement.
{"material": "amorphous Si₆₂N₃₈ at 2.332 g/cm³", "family": "covalent amorphous films", "design": {"base": "Si", "second": "N", "second_percent": 38, "third": null, "third_percent": 0, "fourth": null, "fourth_percent": 0, "packing": 86}, "nominal_atomic_percent": {"N": 38.0, "Si": 62.0}, "method": "One cell of this glass, which learned potentials quenched from the melt and DFT then relaxed. One cell's values scatter about the glass's. Springs hindered gas molecules from forming while it was hot, and where there is Si they also hinder any O from bonding to C or H. The density is an input. So fast a quench leaves far more dangling bonds than a real film has, and the composition may really crystallise or unmix. VASP then calculated the cells in r²SCAN+rVV10 at one k-point, without spin. A cell counts as relaxed if no force is over 0.15 eV/Å. A learned potential proposes how the ions follow a strain or a field, and directions in which it slides are pinned. That can leave one cell's modulus a fifth too high. The moduli are Voigt's averages, an upper bound. Neighbours are counted within 0.4 Å of the sum of their covalent radii but not across four-membered rings, and their means are over the atoms other than hydrogen. The mean bond length averages each kind of bond's median, and leaves out bonds to hydrogen. The formation energy is from the elements' crystals and molecules, whose runs had their own cutoff and k-meshes, with no correction. The electrons' responses are plain r²SCAN's. The spectrum is of independent electrons on a finer mesh, with the empty bands raised by HSE06's shift. The index is at 633 nm, from ε∞ in a finite field, with that spectrum's dispersion. A defect's absorption can pull a cell's index below √ε∞.", "check_against_measurements": {"summary": "Against measurements on deposited films, at their measured densities, this method's mean error, and its root-mean-square error in a change, were: Young's modulus 15% high and 31% (9 cases, and 4 with no value); index 31% high and 76% (10 cases, and 7 with no value); dielectric constant κ 4% low and 23% (13 cases, and 1 with no value). Over amorphous materials of all sorts, they were 1% high and 2% for 50 bond lengths, and 1% high and 13% for 53 coordination numbers. The index did no better than predicting no change. No formation energy or thermal conductivity was compared.", "properties": {"Young's modulus": {"bar": "missed, with an error in a change of 31%, against a bar of 22% and 143% for predicting no change", "least_change_taken_as_resolved": "37%"}, "dielectric constant κ": {"bar": "missed, with an error in a change of 23%, against a bar of 15% and 40% for predicting no change", "least_change_taken_as_resolved": "27%"}, "mean bond length": {"bar": "missed, with an error in a change of 2.7% among films, against a bar of 2% and 22% for predicting no change", "least_change_taken_as_resolved": "4%"}, "mean coordination number": {"bar": "missed, with an error in a change of 13% (15% among films), against a bar of 10% and 69% for predicting no change", "least_change_taken_as_resolved": "17%"}}, "failed": {"refractive index": "an error in a change of 76%, against a bar of 3.5% and 18% for predicting no change"}}, "atoms_in_the_cell": {"N": 38, "Si": 62}, "density_g_per_cm3": 2.332, "youngs_modulus_gpa": 143.028, "mean_coordination": 3.54, "mean_bond_length_angstrom": 2.0, "formation_energy_ev_per_atom": -0.471, "pressure_gpa": -5.894, "bulk_modulus_gpa": 80.91, "shear_modulus_gpa": 59.329, "hse06_gap_between_levels_at_gamma_ev": 0.2, "failures": ["It gave no response to a field. Its ε∞ was very uneven or far too large, as a level in the gap can make it, and is left out."], "structure_from_the_learned_potential": {"cubic_cell_side_angstrom": 11.742, "positions_angstrom": {"N": [[8.879, 10.105, 9.504], [0.072, 8.409, 3.524], [6.495, 9.024, 4.922], [8.689, 1.059, 8.622], [11.429, 8.692, 9.259], [1.885, 7.142, 5.386], [0.068, 6.888, 11.602], [9.405, 7.844, 10.905], [2.318, 8.086, 10.357], [7.357, 5.381, 8.145], [7.271, 6.518, 3.484], [7.574, 9.543, 0.357], [8.657, 10.199, 6.721], [9.618, 7.107, 1.971], [6.44, 8.41, 7.556], [8.586, 4.406, 1.465], [11.07, 11.202, 7.987], [4.183, 9.204, 6.286], [7.094, 11.336, 2.526], [4.364, 10.38, 3.597], [4.605, 6.48, 11.595], [4.617, 6.251, 4.953], [2.124, 5.325, 10.84], [11.318, 8.824, 6.403], [11.235, 2.044, 9.234], [11.406, 3.938, 11.474], [9.09, 7.764, 7.93], [6.891, 7.368, 10.016], [1.116, 5.174, 1.822], [9.19, 8.243, 4.661], [9.644, 9.925, 2.386], [4.894, 1.153, 2.222], [8.986, 3.638, 10.266], [7.258, 6.697, 0.644], [6.299, 4.539, 10.638], [1.356, 5.527, 8.035], [1.807, 9.916, 5.021], [1.898, 9.627, 7.879]], "Si": [[7.459, 7.208, 8.362], [5.85, 0.374, 5.848], [9.57, 8.689, 6.357], [1.983, 0.646, 2.42], [2.011, 5.712, 6.515], [0.762, 8.502, 5.128], [1.302, 3.65, 2.708], [6.151, 5.55, 4.472], [2.682, 1.048, 8.617], [4.916, 3.505, 11.136], [0.598, 8.31, 10.693], [7.454, 3.229, 2.07], [2.746, 10.157, 6.441], [1.901, 0.377, 0.016], [10.663, 11.165, 1.657], [5.947, 0.259, 10.441], [4.769, 9.061, 4.646], [0.561, 2.886, 10.33], [7.466, 4.05, 9.454], [0.731, 5.276, 0.119], [3.082, 9.154, 9.179], [6.371, 4.757, 6.8], [3.879, 3.05, 8.942], [9.684, 4.467, 11.685], [7.972, 10.762, 10.879], [9.272, 11.154, 8.151], [1.986, 4.562, 9.245], [4.706, 8.173, 7.59], [2.58, 10.364, 3.477], [4.338, 5.921, 6.676], [2.373, 6.47, 2.019], [6.929, 9.814, 6.486], [5.702, 1.616, 0.681], [3.691, 2.337, 2.881], [8.15, 6.111, 1.989], [3.637, 0.518, 6.57], [0.237, 0.99, 8.001], [0.673, 10.116, 0.488], [0.177, 9.613, 7.883], [0.429, 1.76, 5.489], [9.721, 8.552, 9.386], [5.72, 2.492, 7.084], [1.399, 3.87, 5.08], [2.952, 6.792, 11.334], [5.406, 4.08, 2.851], [4.26, 5.125, 1.054], [6.197, 6.187, 11.086], [3.587, 11.317, 10.208], [3.324, 7.175, 4.238], [7.772, 1.018, 1.684], [9.389, 0.623, 0.095], [10.156, 6.782, 0.273], [7.895, 9.822, 2.091], [5.545, 11.687, 3.329], [7.59, 8.218, 3.89], [7.771, 8.002, 11.394], [7.02, 1.755, 8.829], [9.604, 2.007, 9.821], [11.631, 1.444, 3.058], [10.142, 8.399, 3.148], [2.808, 1.992, 5.039], [1.37, 8.708, 2.291]]}}, "structure_relaxed_by_dft": {"cubic_cell_side_angstrom": 11.742, "positions_angstrom": {"N": [[8.884, 10.1, 9.507], [0.061, 8.453, 3.511], [6.468, 9.007, 4.91], [8.687, 1.054, 8.636], [11.422, 8.682, 9.246], [1.893, 7.184, 5.373], [0.055, 6.893, 11.574], [9.377, 7.816, 10.883], [2.315, 8.089, 10.34], [7.346, 5.361, 8.151], [7.274, 6.519, 3.481], [7.581, 9.531, 0.347], [8.652, 10.199, 6.724], [9.616, 7.112, 1.953], [6.428, 8.418, 7.55], [8.602, 4.398, 1.472], [11.067, 11.194, 7.987], [4.161, 9.205, 6.282], [7.132, 11.308, 2.569], [4.364, 10.378, 3.604], [4.583, 6.434, 11.622], [4.629, 6.286, 4.96], [2.113, 5.328, 10.855], [11.325, 8.837, 6.396], [11.245, 2.003, 9.27], [11.424, 3.922, 11.478], [9.072, 7.77, 7.912], [6.869, 7.342, 10.009], [1.052, 5.207, 1.847], [9.186, 8.261, 4.653], [9.655, 9.93, 2.35], [4.948, 1.121, 2.251], [8.993, 3.629, 10.276], [7.25, 6.681, 0.637], [6.293, 4.516, 10.643], [1.375, 5.522, 8.063], [1.795, 9.967, 5.002], [1.904, 9.649, 7.874]], "Si": [[7.44, 7.198, 8.352], [5.85, 0.37, 5.854], [9.576, 8.691, 6.347], [2.039, 0.702, 2.322], [2.008, 5.758, 6.529], [0.766, 8.539, 5.112], [1.219, 3.694, 2.746], [6.135, 5.549, 4.455], [2.706, 1.038, 8.597], [4.936, 3.447, 11.135], [0.595, 8.321, 10.685], [7.467, 3.216, 2.069], [2.741, 10.194, 6.419], [1.87, 0.412, 11.694], [10.684, 11.177, 1.644], [5.95, 0.27, 10.464], [4.733, 9.026, 4.643], [0.608, 2.801, 10.388], [7.469, 4.041, 9.454], [0.719, 5.286, 0.128], [3.08, 9.175, 9.176], [6.363, 4.756, 6.794], [3.891, 3.042, 8.936], [9.704, 4.445, 11.702], [7.98, 10.762, 10.877], [9.27, 11.15, 8.148], [1.995, 4.559, 9.271], [4.683, 8.173, 7.595], [2.581, 10.398, 3.448], [4.332, 5.945, 6.693], [2.389, 6.435, 1.996], [6.909, 9.811, 6.479], [5.743, 1.598, 0.707], [3.736, 2.31, 2.919], [8.145, 6.111, 1.986], [3.63, 0.54, 6.55], [0.247, 0.974, 8.006], [0.657, 10.129, 0.454], [0.183, 9.609, 7.877], [0.511, 1.767, 5.478], [9.71, 8.537, 9.374], [5.69, 2.48, 7.102], [1.349, 3.929, 5.139], [2.936, 6.799, 11.351], [5.418, 4.075, 2.797], [4.186, 5.029, 1.033], [6.17, 6.166, 11.098], [3.605, 11.326, 10.201], [3.303, 7.158, 4.204], [7.802, 1.011, 1.77], [9.359, 0.626, 0.115], [10.151, 6.788, 0.264], [7.914, 9.8, 2.078], [5.564, 11.659, 3.362], [7.59, 8.211, 3.897], [7.746, 7.984, 11.382], [7.006, 1.746, 8.83], [9.613, 1.992, 9.837], [11.688, 1.433, 3.047], [10.139, 8.409, 3.13], [2.908, 2.16, 5.115], [1.359, 8.741, 2.289]]}}, "run_times": ["melt and quenches on learned NEPs in LAMMPS, and an anneal on PET-MAD-S 1.6, 6 runs (100 atoms): 2,491 to 5,508 s each on 4 vCPUs (AMD EPYC, Intel Xeon).", "r²SCAN+rVV10 relaxation in VASP, 6 runs (100 atoms): 340 to 1,536 s each on 16 vCPUs (AMD EPYC, Intel Xeon).", "r²SCAN response to a field in VASP, with no result: 67 s on 16 vCPUs (Intel Xeon).", "r²SCAN+rVV10 elastic constants in VASP, 6 runs (100 atoms): 961 to 1,424 s each on 16 vCPUs (AMD EPYC, Intel Xeon).", "HSE06 levels in VASP, 4 runs (100 atoms): 119 to 876 s each on 16 vCPUs (AMD EPYC).", "r²SCAN optical spectrum in VASP, 4 runs (100 atoms): 536 to 922 s each on 16 vCPUs (AMD EPYC).", "r²SCAN response to a field in VASP, 3 runs (100 atoms): 2,057 to 2,696 s each on 16 vCPUs (AMD EPYC).", "r²SCAN response to a field in VASP (again, by damped steps, as the Born charges had missed their sum rule), 3 runs (100 atoms): 2,329 to 8,436 s each on 16 vCPUs (AMD EPYC, Intel Xeon).", "r²SCAN+rVV10 force constants in VASP, 3 runs (100 atoms): 801 to 1,163 s each on 16 vCPUs (AMD EPYC)."]}